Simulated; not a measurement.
{"what": "The passage of one H₂S molecule from the gas through graphene with a six-atom hole (one ring) whose 6 rim atoms are replaced by O.", "series": ["Gases through graphene with a six-atom hole (one ring) whose 6 rim atoms are replaced by O (the gas changes)", "H₂S through openings in graphene (the opening changes)"], "method": "Plane-wave PAW DFT in VASP 6.6.1, with Gaussian smearing of 0.05 eV, and a correction of the energy for the cell's dipole. Structures, and every value that names no other method, are from r²SCAN+rVV10 on a shifted 2×2 k-mesh, at its own lattice constant. Structures, paths and vibrations are on quicker settings (450 eV, coarser grids and softer datasets), and the values under energies are single points at 500 eV. At each minimum and top the next lower total moment was tried too. So was the next higher, if the free guest and the empty sheet have that much, if moments were opposed, or if the gap for turning a spin was under 1.2 eV. Where a low-lying state had two or more unpaired electrons on separate atoms, one start with those opposed was tried as well. The values of HSE06+D3(BJ), rev-vdW-DF2, RPBE+D3(0) are single points at those structures, from r²SCAN+rVV10's lowest spin state and any of another total within 0.4 eV, and not their own minima or saddles. D3 is added by the library dftd3, with no three-body term. Each value under energies includes the change that r²SCAN+rVV10 gave on a shifted 4×4 k-mesh. The periodic cell is neutral, with one guest, and the sheet free-standing, with no substrate or field. Spin is collinear, with no spin–orbit coupling. Energies are static, with no zero-point or thermal terms, except where they say so.", "search": "The learned potential PET-MAD-S 1.6 proposed the structures. It relaxed the gas from 36 random places and turns within the sheet, each at a fixed height and within 3.0 Å of the defect's middle, and from ten above it. From 3 of the lowest of those in which the gas and the sheet stayed whole, it pulled the gas out to both sides, which gave 3 whole ways through. r²SCAN+rVV10 followed the lowest 2 unlike ones from end to end, by our own optimiser: each image was relaxed across the path, with a spring to its proposed place, and the saddles of any highest humps were then converged with no spring. A saddle's order was tested only in the gas's own vibrations. Minima were relaxed in r²SCAN+rVV10 with every atom free and the cell fixed. No way was tried on which the gas comes out in pieces or changes atoms with the sheet, and reactions weren't searched for, so a lower route or minimum may exist.", "lab_check": "This kind missed four of its five marks against measurements, in r²SCAN+rVV10, one of them only for want of two rates. The barriers out of bilayer silica's cage for Ar, Kr and Xe are 1% under, 11% over and 22% over those that we infer from release temperatures on Ru (Zhong et al., Adv. Funct. Mater. 29, 1806583), so their rise from Ar to Xe is 57% too steep. Ten wells on graphene are 19% deeper in all than values scaled from graphite's, and neon's twice as deep. Three wells' heights are within 4%. Of twelve measured limits on rates through perfect sheets, ten are met, and for two we have no rate. We found no measured barrier for a known vacancy, boundary or hole, so those are unchecked.", "known_errors": "The search can miss a lower path or minimum. Eight random cases were searched again, harder and from another seed: seven gave the same within 2 meV, and one a top 16% higher. In cells 1.8 times as large, three cases on graphene and h-BN had tops and wells within 7%. The other functionals are at the main one's lattice constant, so part of their spread is strain. In graphene and h-BN, RPBE gains about 0.8 eV for each Å by which the sheet's bonds lengthen in all, which can be most of a low barrier, and rev-vdW-DF2 a third of that. On the chalcogenides that turns the relaxations' noise into up to 0.01 eV, or all of helium's well. ", "definitions": "Energies count from the free, relaxed gas and the empty sheet, unless they say otherwise. The path runs from above the sheet to below it. A height is that of the gas's centre of mass over the sheet's middle plane, as that lies about the opening. A well is a minimum in which the gas is whole, and none of its atoms lies within 1.2 times their covalent radii's sum of one of the sheet's. A minimum that fails that test counts as bonded, but for a noble gas's. The energy that is simply called the well's is that of the lowest before the path's first hump, or where the faces are alike, of any deeper one after its last, whose mirror image would come first. One within the opening is any between the first and last humps, and can lie outside the sheet. The contacts are the shortest, and the tightest for the atoms' covalent radii, and needn't be whole shells. An element's widening is the mean move, away from the gas and within the sheet's plane, of its atom that is nearest to the gas and any up to 0.3 Å further. A tilt is the angle of the line from its S to the mean of its H from the upward normal.", "empty_sheet": {"cell": "C60O6", "lattice_constant_A": 2.456, "faces_are_alike": true, "widest_straight_channel_radius_to_the_nuclei_A": 2.82, "buckling_A": 0.0, "cell_moment_muB": 0, "about": "It was relaxed from the lowest form that an earlier search, in our DFT code, had found from starts near the plain cut. One whose atoms have hopped to other sites could be lower.", "largest_move_as_the_opening_relaxed_A": 0.04}, "free_gas": {"bonds_A": ["S–H 1.340", "S–H 1.340"], "moment_muB": 0}, "energies": {"top_over_the_free_gas_eV": {"r²SCAN+rVV10": 0.96, "HSE06+D3(BJ)": 0.94, "rev-vdW-DF2": 1.05, "RPBE+D3(0)": 1.3}, "well_over_the_free_gas_eV": {"r²SCAN+rVV10": -0.261, "HSE06+D3(BJ)": -0.268, "rev-vdW-DF2": -0.246, "RPBE+D3(0)": -0.24}, "top_over_the_well_eV": {"r²SCAN+rVV10": 1.22, "HSE06+D3(BJ)": 1.21, "rev-vdW-DF2": 1.29, "RPBE+D3(0)": 1.54}}, "agreement": {"top_over_the_free_gas": "The 4 functionals span 0.36 eV (38% of r²SCAN+rVV10's value), and agree on the sign.", "well_over_the_free_gas": "The 4 functionals span 0.028 eV (11% of r²SCAN+rVV10's value), and agree on the sign.", "note": "At the top the sheet's bonds are 0.24 Å shorter in all than when it is empty. By a fit across our cases, that alone raises RPBE+D3(0)'s value by about 0.2 eV, as the sheet isn't at its own lattice constant, so the spread here isn't that of the fully relaxed methods."}, "the_gas's_vibrations_per_cm": {"about": "Harmonic, with the sheet held still, and negative where imaginary. Those under about 100 are within the noise.", "free": [1201, 2704, 2717], "at_the_top": [93, 123, 205, 299, 369, 1220, 2849, 2869], "along_the_path": -132}, "what_zero_point_energy_would_add_to_the_top_eV": 0.087, "rates": {"about": "Passages a second through one opening, from the gas at 1 bar, by harmonic transition-state theory with no tunnelling: the prefactor times exp(−top/kT). The prefactor has the ideal gas's free energy, and its vibrations and zero-point energy, free and at the top, with the sheet held still and soft or imaginary modes taken as at least 50 cm⁻¹. It counts one saddle, however many alike there are, and assumes that the opening is empty, so it's rough, by a factor of ten or more. A method whose rate would exceed that at which the gas arrives at the channel is left out.", "at_25_C": {"the_gas's_entropy_J_per_mol_K": 206, "log10_of_arrivals_per_s": 8.8, "log10_of_the_prefactor_per_s": 3.5, "log10_of_the_rate_per_s": {"r²SCAN+rVV10": -12.7, "HSE06+D3(BJ)": -12.4, "rev-vdW-DF2": -14.2, "RPBE+D3(0)": -18.5}, "spread_in_decades": 6.1}, "at_400_C": {"the_gas's_entropy_J_per_mol_K": 235, "log10_of_arrivals_per_s": 8.6, "log10_of_the_prefactor_per_s": 4.5, "log10_of_the_rate_per_s": {"r²SCAN+rVV10": -2.7, "HSE06+D3(BJ)": -2.5, "rev-vdW-DF2": -3.4, "RPBE+D3(0)": -5.2}, "spread_in_decades": 2.7}}, "well_before_the_top": {"height_A": 2.39, "from_the_axis_A": 0.01, "tilt_degrees": 180, "own_bonds_A": ["S–H 1.341", "S–H 1.341"], "closest_contacts_A": ["H to O 2.40", "H to O 2.40"], "bader_charge_e": 0.01, "largest_move_of_a_sheet_atom_A": 0.02, "cell_moment_muB": 0}, "top_of_the_path": {"height_A": -0.05, "from_the_axis_A": 0.16, "tilt_degrees": 78, "own_bonds_A": ["S–H 1.320", "S–H 1.320"], "closest_contacts_A": ["H to O 1.77", "S to O 2.68", "H to O 1.96", "S to O 2.71", "S to O 2.81"], "bader_charge_e": 0.01, "widening_A": {"O": 0.05}, "largest_move_of_a_sheet_atom_A": 0.08, "cell_moment_muB": 0, "energy_of_deforming_the_sheet_alone_eV": 0.11}, "path": {"about": "In r²SCAN+rVV10 on the quicker settings and the coarser mesh, with the smearing's entropy. Here energies count from the first image, in which the gas is already near the sheet, at about -0.12 eV from the free gas. The images include the saddles that were climbed. The others are only roughly relaxed, on springs, and can lie a few per cent over those. Of two humps that mirror each other only one was climbed.", "images_height_A": [3.78, 3.23, 2.68, 2.16, 1.76, 1.25, 0.65, -0.05, -0.55, -1.15, -1.74, -2.18, -2.68, -3.23, -3.78], "images_eV": [0.0, -0.06, -0.13, -0.13, -0.06, 0.23, 0.77, 1.08, 0.85, 0.29, -0.06, -0.14, -0.13, -0.06, 0.0], "images_tilt_degrees": [171, 172, 171, 168, 135, 121, 110, 78, 82, 56, 46, 33, 25, 25, 25], "saddles": [{"height_A": -0.05, "eV": 1.08}], "other_paths_tops_eV": [1.08]}, "structures": {"about": "Cartesian positions in Å, from r²SCAN+rVV10, of the guest and then of 24 of the sheet's atoms about its way.", "cell": [[14.737, 0.0, 0.0], [-7.368, 12.762, 0.0], [0.0, 0.0, 14.0]], "empty": ["C -1.21 3.51 0.00", "O 0.00 2.82 0.00", "C 2.43 -2.81 0.00", "C 3.66 -3.53 0.00", "O 2.45 -1.41 0.00", "O 2.45 1.41 0.00", "C 3.65 0.70 0.00", "C 1.21 3.51 0.00", "C 2.43 2.81 0.00", "C 3.65 -0.70 0.00", "C -3.66 -3.53 0.00", "C -4.89 -1.40 0.00", "C -4.89 1.40 0.00", "C -3.65 0.70 0.00", "C -1.23 -4.94 0.00", "C -2.43 -2.81 0.00", "C -1.21 -3.51 0.00", "C -3.65 -0.70 0.00", "O -2.45 -1.41 0.00", "O -2.45 1.41 0.00", "C -2.43 2.81 0.00", "C 1.23 -4.94 0.00", "O 0.00 -2.82 0.00", "C 1.21 -3.51 0.00"], "well_before_the_top": ["S 0.00 -0.01 2.44", "H -0.82 0.47 1.50", "H 0.83 -0.49 1.51", "C -1.21 3.51 -0.01", "O 0.00 2.82 -0.02", "C 2.43 -2.81 0.00", "C 3.66 -3.53 0.00", "O 2.44 -1.41 0.00", "O 2.45 1.41 -0.02", "C 3.65 0.70 0.00", "C 1.21 3.51 0.00", "C 2.43 2.80 0.00", "C 3.65 -0.70 0.00", "C -3.66 -3.53 0.00", "C -4.89 -1.40 0.00", "C -4.89 1.40 0.00", "C -3.65 0.70 0.00", "C -1.23 -4.94 0.00", "C -2.43 -2.80 0.00", "C -1.21 -3.51 0.00", "C -3.65 -0.70 0.00", "O -2.45 -1.41 -0.01", "O -2.44 1.41 0.00", "C -2.43 2.81 0.00", "C 1.23 -4.94 0.00", "O 0.00 -2.82 -0.01", "C 1.21 -3.51 0.00"], "top_of_the_path": ["S -0.15 -0.16 -0.06", "H 0.00 1.13 -0.29", "H 1.03 -0.23 0.53", "C -1.23 3.53 0.00", "O 0.00 2.88 0.02", "C 2.45 -2.82 0.02", "C 3.67 -3.54 0.01", "O 2.49 -1.44 0.03", "O 2.47 1.43 0.02", "C 3.66 0.70 0.01", "C 1.23 3.53 0.01", "C 2.44 2.82 0.01", "C 3.67 -0.71 0.01", "C -3.67 -3.54 -0.01", "C -4.90 -1.41 -0.02", "C -4.90 1.40 -0.03", "C -3.66 0.70 -0.04", "C -1.23 -4.94 0.02", "C -2.45 -2.82 -0.01", "C -1.22 -3.52 0.02", "C -3.67 -0.71 -0.03", "O -2.50 -1.44 -0.04", "O -2.47 1.43 -0.07", "C -2.44 2.82 -0.03", "C 1.23 -4.95 0.02", "O 0.00 -2.86 0.07", "C 1.22 -3.52 0.03"]}, "run_times": ["r²SCAN+rVV10 relaxations of the perfect sheet's unit in VASP, at eight lattice constants (2 atoms): 292 s on 8 vCPUs (AMD EPYC).", "r²SCAN+rVV10 relaxation in VASP, with any trials of other spin states, 5 runs (66 to 69 atoms): 544 to 1,261 s each on 16 vCPUs (AMD EPYC, Intel Xeon).", "r²SCAN+rVV10 relaxation in VASP, with any trials of other spin states (3 atoms): 152 s on 8 vCPUs (AMD EPYC).", "a search for resting places and paths, by the learned potential PET-MAD-S 1.6 (69 atoms): 1,076 s on 8 vCPUs (AMD EPYC).", "r²SCAN+rVV10 relaxation of one image across its path, in VASP, 31 runs (69 atoms): 228 to 1,253 s each on 16 vCPUs (AMD EPYC, Intel Xeon).", "r²SCAN+rVV10 search for a saddle in VASP, with the guest's vibrations and any trials of other spin states there, 2 runs (69 atoms): 3,283 to 8,029 s each on 16 vCPUs (AMD EPYC, Intel Xeon).", "single points in VASP, with any trials of other spin states, by r²SCAN+rVV10, rev-vdW-DF2, RPBE+D3(0), 3 runs (66 to 69 atoms): 2,345 to 2,959 s each on 16 vCPUs (AMD EPYC).", "single points in VASP, with any trials of other spin states, by r²SCAN+rVV10, HSE06+D3(BJ), 3 runs (66 to 69 atoms): 1,231 to 1,606 s each on 32 vCPUs (AMD EPYC).", "single points in VASP, with any trials of other spin states, by r²SCAN+rVV10 (66 atoms): 356 s on 16 vCPUs (AMD EPYC).", "the guest's vibrations by finite differences, in r²SCAN+rVV10, in VASP (3 atoms): 660 s on 8 vCPUs (AMD EPYC).", "single points in VASP, with any trials of other spin states, by r²SCAN+rVV10, rev-vdW-DF2, RPBE+D3(0) (3 atoms): 156 s on 8 vCPUs (AMD EPYC).", "single points in VASP, with any trials of other spin states, by r²SCAN+rVV10, HSE06+D3(BJ) (3 atoms): 140 s on 8 vCPUs (AMD EPYC).", "single points in VASP, with any trials of other spin states, by r²SCAN+rVV10 (3 atoms): 59 s on 8 vCPUs (AMD EPYC)."]}